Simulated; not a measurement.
{"formula": "MgFe3P2", "space_group": "C2/m", "property": "electric field gradients and quadrupole couplings", "method": {"name": "r²SCAN", "program": "dft", "known_error": "In our tests on 74 crystals, none a known magnet or with a U, 83 quadrupole couplings lay typically 10% from the measured ones, but small ones can be far off, and in four salts with nearly degenerate d orbitals Fe's Mössbauer splittings were mostly 1.6 to 3 times too large."}, "notes": ["The gradients are for atoms at rest. Vzz is the tensor's principal value of largest size. A coupling is the size of eQVzz/h, for the isotope's tabulated quadrupole moment Q (Stone, IAEA, INDC(NDS)-0833, 2021). A site's number counts its element's sites in the structure's order.", "The gradients are those of the magnetic state, whose order, uneven filling of the orbitals or slight distortion can give a site a gradient or an asymmetry that the structure's symmetry forbids. Where it makes a site's atoms differ, the largest is given. An NQR line leaves out the hyperfine field of that order, which would split it.", "The remaining notes are on the crystal's structure and ground state.", "r²SCAN puts the magnetic metals Cr, Fe and Co too low in energy beside many of their compounds, so one that has been made can seem unstable, most of all where that element is among its competing phases.", "In square sheets of Fe in tetrahedra, r²SCAN gives moments that are too large, and often a gap. Real crystals with such sheets are mostly metals, with smaller moments or, as in FeSe and LiFeAs, no magnetic order.", "r²SCAN can give a metal moments that are too large, or that the real one lacks, and can choose the wrong order."], "caution": "Some of these results are doubtful; see the notes after them.", "structure": {"cell": {"a": 14.656, "b": 3.665, "c": 8.957, "beta": 104.17}, "sites": [["Mg", "2a", 0, 0, 0], ["Mg", "4i", 0.161, 0, 0.7015], ["Fe", "2d", 0, 0.5, 0.5], ["Fe", "4i", 0.0387, 0, 0.3524], ["Fe", "4i", 0.213, 0, 0.3947], ["Fe", "4i", 0.3177, 0, 0.0228], ["Fe", "4i", 0.3806, 0, 0.7944], ["P", "4i", 0.1995, 0, 0.1473], ["P", "4i", 0.353, 0, 0.5358], ["P", "4i", 0.459, 0, 0.2086]], "relaxed_in": "r²SCAN", "starting_structure": "a calculated one from the Alexandria database"}, "values": {"sites": {"Mg1": {"Vzz_1e21_V_per_m2": 0.96, "asymmetry": 0.5, "Vzz_axis": "at 50° to its shortest bond (to P)", "isotope": "25Mg", "quadrupole_coupling_size_MHz": 4.6, "highest_NQR_line_MHz": 1.32}, "Mg2": {"Vzz_1e21_V_per_m2": -0.5, "asymmetry": 0.14, "Vzz_axis": "at 76° to its shortest bond (to P)", "isotope": "25Mg", "quadrupole_coupling_size_MHz": 2.39, "highest_NQR_line_MHz": 0.716}, "Fe1": {"Vzz_1e21_V_per_m2": 5.63, "asymmetry": 0.11}, "Fe2": {"Vzz_1e21_V_per_m2": 2.99, "asymmetry": 0.47}, "Fe3": {"Vzz_1e21_V_per_m2": -1.88, "asymmetry": 0.3}, "Fe4": {"Vzz_1e21_V_per_m2": 4.9, "asymmetry": 0.96}, "Fe5": {"Vzz_1e21_V_per_m2": 3.39, "asymmetry": 0.98}, "P1": {"Vzz_1e21_V_per_m2": 2.91, "asymmetry": 0.92}, "P2": {"Vzz_1e21_V_per_m2": -1.99, "asymmetry": 0.9}, "P3": {"Vzz_1e21_V_per_m2": 3.41, "asymmetry": 0.93}}}, "ground_state": {"method": "r²SCAN", "program": "dft", "energy_above_hull_meV_per_atom": 83, "magnetic_order": "ferrimagnetic"}, "notes_on_the_results": {"notes": ["At Fe1, Fe2, Fe3, Fe4, Fe5, P1, P2 and P3, a coarser mesh of k-points may change the gradient by up to a quarter, or by 0.04 × 10²¹ V/m² where it is small.", "Where the asymmetry is near 1, Vzz's sign and axis say little.", "The remaining notes are on the crystal's structure and ground state.", "Against the structure on which the magnetic orders were first compared, the lowest one's relaxation strains the crystal by up to 1.6% and shifts atoms by up to 0.12 Å."]}, "run_times": {"this_property": ["r²SCAN single point with electric field gradients, 2 runs (18 atoms, spin-polarised): 2.7 min (432 k-points) and 3.4 min (960 k-points) on 16 vCPUs (Intel Xeon)."]}}